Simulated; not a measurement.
{"formula": "NiPtO4", "space_group": "Cmmm", "property": "band gap", "method": {"name": "HSE06, without phonons or spin–orbit coupling", "program": "dft", "known_error": "In our tests on 44 magnetic insulators of 3d metals, HSE06 missed the measured gap, mostly an edge of absorption, by 0.7 eV on average, and was usually too wide."}, "notes": ["Whether the gap is direct is judged in the zone of the magnetic cell, which is 4 times as large as the crystal's primitive cell and folds its bands.", "HSE06 with spin–orbit coupling isn't set up here for magnets.", "Spin–orbit coupling, which is left out, may change this gap.", "The remaining notes are on the crystal's structure and ground state.", "The magnetic orders were compared without spin–orbit coupling, which is strong on Pt, and can change which is lowest.", "r²SCAN+U can choose the wrong magnetic order, or give one to a crystal that really has none."], "caution": "Some of these results are doubtful; see the notes after them.", "values": {"band_gap_eV": 0.45, "gap_type": "indirect", "least_direct_gap_eV": 0.66, "band_gap_with_spin_orbit_eV": null, "sizes_of_the_largest_moments_within_atomic_spheres_μB": {"Ni": 1.53, "Pt": 0.44, "O": 0.39}}, "structure": {"cell": {"a": 6.255, "b": 6.547, "c": 3.062}, "sites": [["Ni", "2a", 0, 0, 0], ["Pt", "2c", 0.5, 0, 0.5], ["O", "4h", 0.1945, 0, 0.5], ["O", "4i", 0, 0.31, 0]], "relaxed_in": "r²SCAN+U (U = 2.4 eV on Ni)", "starting_structure": "a calculated one from the Open Quantum Materials Database"}, "ground_state": {"method": "r²SCAN+U", "program": "dft", "energy_above_hull_meV_per_atom": 41, "band_gap_eV": 0.0, "band_gap_with_spin_orbit_eV": 0.0, "magnetic_order": "antiferromagnetic", "kind_of_order_is_decided_in_this_method": false}, "notes_on_the_results": {"notes": ["HSE06 can hold up moments and open a false gap in a compound of a 4d or 5d metal that is really a metal, as many ruthenates and molybdates are.", "The remaining notes are on the crystal's structure and ground state.", "The crystal's relaxation began in space group P2/m with 6 atoms in the primitive cell, and ended within 0.03 Å of the higher symmetry of space group Cmmm.", "The magnetic order is undecided, since the lowest states are too close to rank with confidence.", "In its magnetic order, a distortion shifts atoms by up to 0.04 Å, which is averaged out in the structure that is given.", "The crystal comes out as a metal with its U, which suits insulators: a U favours moments, and an order of charges or orbitals that would open a gap can be missed.", "Spin–orbit coupling takes the ground state's density of states at the Fermi level from 0.11 to 0.14 per eV per atom."]}, "run_times": {"this_property": ["HSE06 single point with band energies, 4 runs (24 atoms, 72 k-points, spin-polarised): from 2.2 min to 2.6 min (both of those: bands at 8 k-points) on 16 vCPUs (AMD EPYC), summing to 9.4 min.", "PBEsol+U single point, 6 runs (24 atoms, 15 k-points, spin-polarised): 9 to 13 s each on 4 vCPUs (AMD EPYC), summing to 65 s.", "PBEsol+U search for the lowest filling of the orbitals (24 atoms, 15 k-points, spin-polarised, light settings): 23 s on 4 vCPUs (AMD EPYC).", "Together these used 2.6 vCPU-hours."]}}